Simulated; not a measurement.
{"formula": "Al6C3N2", "space_group": "R-3m", "property": "point defect", "of": {"defect": "interstitial C"}, "method": {"name": "r²SCAN supercell at one k-point, searched from several starting structures in PBEsol, corrected for its size, and set against HSE06's band edges", "program": "VASP 6.6.1, with our DFT code for the band edges and the permittivity, and pydefect 0.10.1 for the correction", "known_error": "This sort of defect wasn't checked systematically, but donors' levels deeper than 0.1 eV were 0.4 eV from measured ones on average, and anion vacancies' 0.6 eV; formation energies were 0.5 eV off for Schottky and Frenkel pairs, nearly all in halides, and a like calculation of neutral oxygen vacancies was 0.8 eV off; those tests had no host whose gap r²SCAN closes."}, "notes": ["Charges from +4 to −2 were calculated, in a supercell of 99 atoms whose images lie 9.8 Å apart. There, at one mean-value k-point, away from Γ, VASP relaxed 38 defect structures with PBEsol, and then, with r²SCAN, the best at each charge that the defect held. A relaxation stops, often at its first step in the second functional, once it is predicted to gain under 4 meV more in the first or 8 meV in the second, and that gain is counted. One that runs out of steps may have up to 50 meV left. The size correction (after Kumagai and Oba) uses a static permittivity of 12.2 to 13.2 by axis, from our DFT code's perturbation theory with r²SCAN. That functional gives this crystal next to no gap, so the permittivity is a rough one, from a coarse k-mesh that avoids the points of high symmetry, and with the response to a field in HSE06."], "caution": "Some of these results are doubtful; see the notes after them.", "values": {"host_band_gap_eV": 0.41, "stable_charges": [-1, -2], "further_charges_may_be_stable": true, "transition_levels": [{"charges": "-1/-2", "above_valence_band_eV": null, "below_conduction_band_eV": null}], "formation_energy_with_fermi_level_at_valence_band_top_eV": {"-1": null, "-2": 3.39}, "formation_energy_with_fermi_level_in_mid_gap_eV": null, "growth_for_these_energies": {"favours_the_defect": "most", "chemical_potentials_from_elements_at_0_K_eV": {"C": 0.0}, "in_equilibrium_with": ["the phases into which the crystal would decompose, in its place", "elemental C"]}, "opposite_growth": {"chemical_potentials_from_elements_at_0_K_eV": {"C": -0.51}, "in_equilibrium_with": ["the phases into which the crystal would decompose, in its place", "elemental Al", "solid AlN from the Materials Project"], "adds_to_formation_energy_eV": 0.51}}, "structure": {"cell": {"a": 3.257, "c": 40.257}, "sites": [["Al", "6c", 0, 0, 0.0873], ["Al", "6c", 0, 0, 0.1893], ["Al", "6c", 0, 0, 0.3087], ["C", "3a", 0, 0, 0], ["C", "6c", 0, 0, 0.1349], ["N", "6c", 0, 0, 0.2636]], "relaxed_in": "r²SCAN", "starting_structure": "a measured one from the Crystallography Open Database"}, "ground_state": {"method": "r²SCAN", "program": "our DFT code", "energy_above_hull_meV_per_atom": 101, "magnetic_order": "none"}, "notes_on_the_results": {"notes": ["Aligned by the mean electrostatic potential, HSE06's valence-band top lies 0.47 eV below r²SCAN's, and its conduction-band bottom 0.08 eV below r²SCAN's, whose gap is 0.02 eV with the supercell's settings. Since its bands meet or nearly do, r²SCAN's edges needn't be the same states as HSE06's, so whatever rests on them is rough. Unless it is said below, a deep level stays put while those edges move, so its depth changes by that edge's shift.", "The level (−1/−2) isn't settled: at a charge of −1, no state was found that holds its hole, but with a calculated band mass of 1.9 free-electron masses that would be bound too tightly for a hydrogen-like model.", "At a charge of +2, it has 3 C at 1.71 Å. At a charge of +3, with one unpaired electron and 55% of the atoms' spin on one C, it has 3 C at 1.60 Å. At a charge of −2, it has 1 C at 1.56 Å and 1 Al at 1.90 Å, and one C atom has moved 0.8 Å away from it.", "These energies put the crystal 101 meV per atom above its competing phases of other formulas, so it is taken as level with them, which narrows the chemical potentials' range or fixes them.", "These further numbers aren't settled. By r²SCAN's own states, at +4, +3, +2, 0, −1 and −2, (−1/−2) lies 1.76 eV inside the valence band, the metastable (0/−1) lies 0.07 eV above the valence-band top and (+2/−2) lies 0.15 eV above the valence-band top.", "Whether a charge more positive than −1 is stable isn't known, since that turns on an energy that this method can't give.", "These numbers aren't settled, and are only for information. With the Fermi level at the valence-band top, the formation energy came out at 2.83 eV at a charge of +4, 2.76 eV at +3, 2.80 eV at +2, 2.98 eV or less at 0 and 3.14 eV or less at −1. A bound isn't a run's energy, but that of the next charge with a weakly bound carrier added. Counted from the valence-band top, the runs put the level (+3/+2) at 0.03 eV. In mid-gap the formation energy came out at 2.94 eV or less.", "N₂ is taken as no richer than at 1000 K and 1 bar, and all else is at 0 K. No growth is in equilibrium with so unstable a crystal. Its own atoms' chemical potentials are on average 0.10 eV higher than those that are used, and one element's may be several times that, which would shift the formation energies, but not the levels.", "Each charge's spin was chosen in PBEsol, at a k-point that splits degenerate levels, so a higher one may be the true one. Only its likeliest places were calculated, so a lower one may have been missed. With so narrow a gap in r²SCAN the bands are far from parabolic, so the band mass is rough, and so is a shallow level's depth. Only the nearest neighbours are listed, so longer bonds may be left out.", "The remaining notes are on the crystal's structure and ground state.", "The ground state's bands, in r²SCAN, touch or overlap only slightly, and that functional can close a real gap."]}, "run_times": {"this_property": ["Our DFT code, r²SCAN single point (11 atoms, 100 k-points): 5 s on 4 vCPUs (AMD EPYC).", "Our DFT code, HSE06 single point (11 atoms, 128 k-points): 14 s on 16 vCPUs (AMD EPYC).", "Our DFT code, r²SCAN single point with band energies (11 atoms, 196 k-points, bands at 4 k-points): 6 s on 4 vCPUs (AMD EPYC).", "Our DFT code, r²SCAN DFPT permittivity and Born charges with their ground state (11 atoms, 100 k-points): 41 s on 16 vCPUs (AMD EPYC).", "Our DFT code, HSE06 DFPT permittivity and Born charges with their ground state (11 atoms, 100 k-points): 31 min on 16 vCPUs (AMD EPYC).", "Our DFT code, r²SCAN DFPT Γ-point phonons with their ground state (11 atoms, 100 k-points): 2.1 min on 16 vCPUs (AMD EPYC).", "pydefect, finite-size charge corrections, 35 runs: 2 to 3 s each on 4 vCPUs (AMD EPYC), summing to 86 s.", "Its runs, timed or not, include those on the perfect crystal, and any on an element, but not those behind its hull of competing phases."]}}